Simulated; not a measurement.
{"formula": "PtCuSi", "space_group": "Pnma", "property": "relaxed structure and formation energy", "method": {"name": "r²SCAN", "program": "our DFT code", "known_error": "On alloys and other crystals with few anions or none in our tests, it missed measured formation enthalpies by 0.05 eV per atom and volumes by 1.5% on average. Its competing phases and elements may have used any of our builds. Put on one zero, their energies agreed within 0.13 meV per atom in nine of ten, but about one magnetic run in fifty ended in another state."}, "notes": ["The values with spin–orbit coupling rest on a further run, with no atom moved. All the others leave it out. In our tests on six compounds, our DFT code and VASP differed by 0.01 eV per atom on average in the coupling's effect on the formation energy.", "The hull is built from a list of measured and predicted phases of these elements, in the same method. Most of those were relaxed by a learned potential and then loosely by DFT, which in a few left the potential's cell as it was.", "In our tests the cohesive energies of 22 transition metals missed by 0.4 eV per atom on average, and a compound carries its elements' errors in proportion.", "The states at the Fermi level are averaged over about 0.1 eV.", "The formation energy is relative to fcc Pt, fcc Cu and diamond Si.", "Our list of phases has no other structure of this formula, so none was compared."], "values": {"formation_energy_eV_per_atom": -0.39, "energy_above_hull_meV_per_atom": 70, "cohesive_energy_eV_per_atom": 5.14, "band_gap_eV": 0.0, "states_at_fermi_level_per_eV_per_atom": 0.28, "unenhanced_sommerfeld_coefficient_mJ_per_K2_per_mol_of_atoms": 0.65, "density_g_per_cm3": 11.05, "volume_Å3_per_atom": 14.36, "magnetic_order": "none", "formation_energy_with_spin_orbit_eV_per_atom": -0.379, "band_gap_with_spin_orbit_eV": 0.0, "states_at_fermi_level_with_spin_orbit_per_eV_per_atom": 0.28, "dimensions_of_bonding": 3, "is_polar": false, "nearest_neighbours_Å": {"Pt–Si": 2.36, "Cu–Si": 2.47}, "neighbours": {"Pt": "4 Si (1 at 2.36, 2 at 2.37 and 1 at 2.54 Å), 4 Cu (1 at 2.72, 2 at 2.73 and 1 at 2.80 Å) and 2 Pt at 2.80 Å", "Cu": "5 Si (1 at 2.47, 2 at 2.61 and 2 at 3.02 Å), 2 Cu at 2.69 Å and 4 Pt (1 at 2.72, 2 at 2.73 and 1 at 2.80 Å)", "Si": "4 Pt (1 at 2.36, 2 at 2.37 and 1 at 2.54 Å) and 5 Cu (1 at 2.47, 2 at 2.61 and 2 at 3.02 Å)"}, "shortest_distances_of_other_pairs_Å": {"Si–Si": 3.33}, "lowest_mixture_of_other_formulas": [{"formula": "PtSi", "space_group": "Pnma", "share_of_atoms": 0.667, "formation_energy_eV_per_atom": -0.69, "structure_is_from": "the Materials Project"}, {"formula": "Cu", "share_of_atoms": 0.333}], "energy_above_that_mixture_meV_per_atom": 70}, "structure": {"cell": {"a": 6.294, "b": 3.941, "c": 6.946}, "sites": [["Pt", "4c", 0.1577, 0.25, 0.0131], ["Cu", "4c", 0.0653, 0.25, 0.6184], ["Si", "4c", 0.2945, 0.25, 0.3289]], "relaxed_in": "r²SCAN", "before_relaxation": {"source": "a calculated one from the Alexandria database", "space_group": "Pnma", "cell": {"a": 6.299, "b": 3.941, "c": 7.068}, "sites": [["Pt", "4c", 0.1578, 0.25, 0.0174], ["Cu", "4c", 0.0584, 0.25, 0.626], ["Si", "4c", 0.286, 0.25, 0.3325]]}}, "notes_on_the_results": {"notes": ["DFT reaches this structure both by itself and after a learned potential has taken the relaxation's first steps. No distortion of lower symmetry was looked for, except any that an order of spins or orbitals brings, so the crystal may be unstable against one.", "No lower state came from starting with parallel spins."]}, "run_times": {"relaxation_and_ground_state": ["The learned potential PET-MAD, first guess at the structure, which DFT may not use (12 atoms): 10 s on 4 vCPUs (Intel Xeon).", "Our DFT code, r²SCAN single point, 5 runs (12 atoms): from 15 s (200 k-points, light settings) to 37 s (200 k-points, spin-polarised, light settings) on 4 vCPUs (Intel Xeon), summing to 2.0 min.", "Our DFT code, r²SCAN single point (12 atoms, 540 k-points): 17 s on 16 vCPUs (Intel Xeon).", "Our DFT code, r²SCAN relaxation, 2 runs (12 atoms): 8 s (224 k-points, 9 steps) and 17 s (540 k-points, 4 steps) on 16 vCPUs.", "Our DFT code, r²SCAN relaxation (12 atoms, 90 k-points, 5 steps): 22 s on 4 vCPUs (Intel Xeon).", "Our DFT code, r²SCAN single point with band energies (12 atoms, 240 k-points, bands at 238 k-points): 18 s on 16 vCPUs (Intel Xeon).", "Our DFT code, r²SCAN single point with density of states (12 atoms, 108 k-points, 864-point k-mesh for the density of states): 5 s on 16 vCPUs (AMD EPYC).", "Our DFT code, r²SCAN+SOC single point with density of states (12 atoms, 108 k-points, 864-point k-mesh for the density of states): 40 s on 16 vCPUs (Intel Xeon).", "Together these used 38 vCPU-minutes."]}}